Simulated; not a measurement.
{"formula": "Sr2NiP2", "space_group": "C2/m", "property": "band gap", "method": {"name": "HSE06, without phonons or spin–orbit coupling", "program": "dft", "known_error": "In our tests HSE06 closed several narrow gaps, of up to 0.3 eV, and an optical one of 0.75 eV. A zero can also be false where the real crystal has a lower symmetry."}, "structure": {"cell": {"a": 11.196, "b": 3.943, "c": 10.629, "beta": 107.84}, "sites": [["Sr", "4i", 0.0887, 0, 0.4019], ["Sr", "4i", 0.3027, 0, 0.8627], ["Ni", "4i", 0.43, 0, 0.1757], ["P", "4i", 0.0374, 0, 0.9089], ["P", "4i", 0.3516, 0, 0.345]], "relaxed_in": "r²SCAN", "starting_structure": "a calculated one from the Alexandria database"}, "values": {"band_gap_eV": 0.0}, "ground_state": {"method": "r²SCAN", "program": "dft", "energy_above_hull_meV_per_atom": 68, "band_gap_eV": 0.0, "magnetic_order": "none"}, "run_times": {"this_property": ["HSE06 single point with band energies (10 atoms, 100 k-points, bands at 9 k-points): 34 s on 16 vCPUs (AMD EPYC)."]}}